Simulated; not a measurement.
{"material": "amorphous In₁₁Sn₇S₈₂", "nominal_atomic_percent": {"In": 11.0, "S": 82.0, "Sn": 7.0}, "how_its_cells_were_made": "A learned potential (a NEP) cooled 6 melts of about 100 atoms (starting temperature 1200 K) at 0.7 K/ps, under 0.3 GPa, and another, PET-MAD, annealed them. VASP, in r²SCAN+rVV10 without spin, then relaxed each glass's atoms and volume at 0 K. The melts were cooled under a load, which was chosen to bring six trial glasses near their measured densities. So fast a quench leaves more disorder than a real glass has, and the composition may really crystallise or unmix.", "cell": "Number 5 of 6. One cell's values scatter about the glass's.", "atoms_in_the_cell": {"In": 12, "S": 84, "Sn": 7}, "structure": {"method": "A learned potential's quench, last relaxed in r²SCAN+rVV10 by our DFT code.", "cubic_cell_side_angstrom": 13.848, "positions_angstrom": {"In": [[9.48, 3.31, 4.63], [10.44, 10.79, 1.76], [8.35, 1.95, 8.01], [0.03, 13.16, 5.71], [0.19, 11.68, 1.65], [9.85, 7.11, 4.4], [7.81, 5.28, 7.14], [12.66, 3.76, 2.86], [10.4, 10.5, 5.33], [5.48, 2.87, 5.45], [1.96, 2.29, 5.54], [1.55, 5.47, 5.07]], "S": [[7.19, 1.09, 11.23], [13.5, 5.37, 6.69], [3.85, 2.6, 13.33], [10.66, 0.55, 7.44], [3.48, 13.28, 1.61], [10.06, 12.65, 3.76], [10.41, 5.1, 13.06], [6.4, 7.42, 2.61], [13.38, 13.41, 9.56], [4.91, 4.16, 3.42], [4.85, 7.16, 5.4], [3.28, 4.26, 6.35], [12.67, 9.28, 12.94], [8.64, 11.06, 12.62], [1.03, 2.57, 10.76], [1.07, 8.82, 7.88], [7.21, 7.56, 7.79], [6.17, 8.46, 4.38], [4.66, 11.91, 2.59], [10.95, 8.12, 6.42], [2.14, 5.44, 9.56], [5.25, 6.43, 10.55], [9.68, 7.55, 9.77], [7.98, 12.65, 6.7], [12.67, 10.12, 3.31], [3.12, 9.91, 11.3], [7.1, 5.15, 13.01], [6.25, 3.41, 7.8], [2.14, 3.21, 0.32], [8.28, 11.64, 0.73], [9.52, 1.45, 1.55], [11.69, 6.21, 11.93], [0.47, 6.06, 0.93], [7.27, 9.73, 11.96], [6.7, 11.94, 5.28], [9.74, 3.43, 2.03], [12.49, 11.29, 6.49], [0.51, 9.5, 0.26], [12.79, 2.37, 0.68], [0.35, 1.32, 7.03], [9.12, 9.31, 3.55], [11.72, 2.11, 4.52], [1.02, 7.8, 4.27], [1.23, 3.6, 3.47], [4.69, 9.81, 9.94], [3.37, 0.21, 9.18], [1.89, 11.96, 7.09], [1.89, 11.4, 10.61], [11.24, 6.18, 9.92], [9.52, 3.08, 10.27], [3.35, 5.84, 11.16], [8.71, 6.34, 13.34], [2.44, 6.19, 1.48], [8.07, 5.46, 4.59], [9.89, 3.9, 7.18], [3.99, 9.05, 0.95], [0.79, 1.51, 0.4], [11.93, 9.98, 9.52], [5.24, 1.97, 0.97], [2.29, 12.16, 0.4], [0.19, 13.67, 3.31], [11.21, 8.67, 0.42], [10.69, 13.31, 10.98], [2.24, 9.93, 6.66], [6.11, 3.58, 1.87], [5.19, 7.74, 7.31], [12.68, 12.93, 11.44], [7.93, 0.06, 9.64], [11.6, 6.1, 2.94], [2.98, 13.15, 10.97], [2.09, 3.4, 9.2], [6.03, 8.81, 1.17], [5.08, 13.31, 8.3], [3.94, 0.88, 4.85], [12.96, 3.22, 10.62], [6.6, 4.94, 11.0], [6.17, 11.0, 10.62], [8.96, 10.96, 7.46], [11.92, 12.6, 0.63], [8.85, 2.11, 11.95], [7.73, 1.58, 5.11], [10.39, 9.27, 10.64], [3.51, 11.13, 4.1], [3.41, 7.3, 0.04]], "Sn": [[11.51, 1.51, 9.58], [4.25, 12.57, 6.05], [11.66, 0.44, 2.54], [11.18, 12.15, 8.51], [13.36, 7.7, 6.29], [13.19, 7.95, 2.17], [7.68, 13.72, 3.08]]}}, "density": {"method": "The volume that VASP's r²SCAN+rVV10 gave after the learned potential's quench.", "known_error": "It was about 4% under the measured density in 32 chalcogenide glasses and films.", "g_per_cm3": 3.07}, "thermal_conductivity": {"method": "Calculated by the harmonic theory of Allen and Feldman, in r²SCAN+rVV10 without spin, by our plane-wave PAW DFT code. That relaxed the cell's atoms again at its volume, to 0.003 eV/Å, and found its force constants by perturbation theory, at 300 eV and Γ. They were interpolated to 4×4×4 wavevectors, with the long-ranged forces of the Born charges. A mode's diffusivity sums its couplings to the others by the heat flux, and we gave that sum's delta function a Gaussian's standard deviation of 0.62 meV, which is four spacings of the lower half of the modes. The modes have Bose–Einstein statistics, and the structure is frozen at every temperature. Anharmonicity, the long free paths of sound waves, any electrons' heat and a film's interfaces are left out.", "known_error": "It usually reads low, and it failed its check on changes. For about 35 chalcogenide glasses and films at room temperature, it gave a median of about 0.75 of the measured value, and 0.6 to 1.15 for eight in ten. Most bulk selenides read about 0.7, as did Ge₂Sb₂Te₅, the best-measured film, while one laboratory's films and two Te-rich glasses mostly read high. It followed the changes among bulk Ge–Ga–Se glasses, but among like tellurides it did worse than assuming none. Other temperatures are unchecked, and many such glasses soften or crystallise below 600 K.", "at_300_k_w_per_m_k": 0.195, "along_x_y_and_z_at_300_k_w_per_m_k": [0.201, 0.227, 0.156], "by_temperature_w_per_m_k": {"100 K": 0.165, "150 K": 0.181, "200 K": 0.188, "250 K": 0.192, "300 K": 0.195, "400 K": 0.197, "500 K": 0.198, "600 K": 0.199}}, "dielectric_response": {"method": "Perturbation theory in r²SCAN+rVV10 by our DFT code, on one shifted k-point, with the ions' part from the harmonic modes at Γ. One soft mode can dominate that part in a cell.", "known_error": "These weren't checked against measurements, and defect levels in a quenched cell's gap can inflate them. In 99 chalcogenide cells the electronic constant was a median 6% above that of a method in VASP, and the static one 9%.", "electronic_dielectric_constant": 5.97, "static_dielectric_constant": 10.6, "mean_born_charges_e": {"In": 2.84, "S": -0.68, "Sn": 3.23}}, "run_times": ["r²SCAN+rVV10 relaxation, perturbation theory with a field and Allen–Feldman sums in our DFT code (103 atoms): 725 s on 16 vCPUs (AMD EPYC)."]}